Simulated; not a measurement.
{"formula": "MgCoFe4O8", "space_group": "R3m", "property": "band gap and magnetic moments under pressure", "method": {"name": "r²SCAN+U (U = 2.3 eV on Co and 2.5 eV on Fe), from cells of slightly less and more volume with the shape and atoms relaxed, at 0 K", "program": "dft", "known_error": "In our tests of r²SCAN on nine mostly stiff crystals without moments, the gap's dE/d ln V was on average 1.0 eV from the measured one and its dE/dP 7 meV per GPa, though a soft crystal's error per GPa can be many times that, and those tests say nothing of a magnet's slopes."}, "notes": ["The remaining notes are on the crystal's structure and ground state.", "In our tests on oxides, the gap in r²SCAN with a U missed measured ones by 0.5 eV on average, and was about as often too wide as too narrow.", "r²SCAN+U can choose the wrong magnetic order, or give one to a crystal that really has none."], "values": {"gap_slope_with_pressure_meV_per_GPa": -18.2, "gap_slope_with_log_volume_eV": 3.32, "least_direct_gap_slope_with_log_volume_eV": 1.39, "log_moment_slope_with_log_volume": 0.14, "hydrostatic_bulk_modulus_GPa": 182}, "structure": {"cell": {"a": 5.946, "c": 14.593}, "sites": [["Mg", "3a", 0, 0, 0], ["Co", "3a", 0, 0, 0.3772], ["Fe", "3a", 0, 0, 0.6217], ["Fe", "9b", 0.1691, 0.8309, 0.8318], ["O", "3a", 0, 0, 0.2417], ["O", "3a", 0, 0, 0.7538], ["O", "9b", 0.1545, 0.8455, 0.0888], ["O", "9b", 0.1745, 0.8255, 0.5783]], "relaxed_in": "r²SCAN+U (U = 2.3 eV on Co and 2.5 eV on Fe)", "starting_structure": "a calculated one from the Materials Project"}, "ground_state": {"method": "r²SCAN+U", "program": "dft", "energy_above_hull_meV_per_atom": 13, "band_gap_eV": 1.31, "magnetic_order": "ferrimagnetic"}, "notes_on_the_results": {"notes": ["With 2% less and more volume (steps of 0.02 in ln V), and the shape and atoms relaxed, in the same magnetic order, the pressure changes by +3.80 and −3.49 GPa, which is a bulk modulus of 182 GPa. Each 1% of volume changes a by 0.33% and c by 0.35%.", "The r²SCAN+U gap changes by −67 meV when squeezed and by +66 meV when stretched, so dE/d ln V is 3.32 eV and dE/dP is −18.2 meV per GPa.", "The least direct gap changes by −27 meV when squeezed and by +28 meV when stretched, so its dE/d ln V is 1.39 eV and its dE/dP is −7.6 meV per GPa.", "The integral of the spin density's size, which is 1.50 μB per atom, changes by −0.28% when squeezed and by +0.27% when stretched, so d ln m/d ln V is 0.14. The net moment doesn't change."]}, "run_times": {"this_property": ["r²SCAN+U relaxation in a fixed cell, 5 runs (14 atoms, 320 k-points, spin-polarised): from 20 s (1 step) to 38 s (4 steps) on 16 vCPUs (AMD EPYC), summing to 2.6 min.", "r²SCAN+U single point with band energies, 3 runs (14 atoms, 320 k-points, bands at 35 k-points, spin-polarised): 15 to 21 s each on 16 vCPUs (AMD EPYC), summing to 52 s.", "Together these used 55 vCPU-minutes."]}}